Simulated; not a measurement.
{"formula": "Be(NO3)2·4H2O", "space_group": "I-42d", "property": "orbital make-up of the electronic states", "method": {"name": "r²SCAN+rVV10, with Löwdin's projections of the states", "program": "our DFT code", "known_error": "In our tests on 61 crystals, our DFT code and VASP agreed within 0.05 eV on a centre and 1 point on a share nine times in ten, but another choice of orbitals often changes a share by 10 to 60% of itself, and typically moves a centre by 0.1 eV, or by 0.3 for an early metal's d and 0.7 for a metal's p."}, "notes": ["Our DFT code projects the states on free atoms' orbitals, made orthogonal by Löwdin's method, and our own script averages over energy, so counts and shares are approximate.", "A shell's centre is the mean energy of the middle 80% of its filled states, over all its element's atoms, and its marks are the means around their 10% and 90% points. Its count includes its share of the bonds, so a formally empty shell has one too.", "What a shell has below the lowest energy that is counted, as in the 2s bands of N, O and F, is left out, so its count can be short.", "Energies are from the valence-band top, and states are counted down to −12 eV. A shell may have gaps between its marks, so its centre is a mean and needn't be a level. Weight in a distant band can pull a mark far out, and the centre too.", "The shares of the highest filled and the lowest empty state are means over any states that are degenerate with them. Those within 0.3 eV can differ, since a flatter band nearby can outweigh that state.", "The rest of the states lies in shells that aren't named, such as most elements' outer s, or in no orbital, as between the atoms.", "The remaining notes are on the crystal's structure and ground state.", "In a crystal of molecules, the gap in r²SCAN+rVV10 was typically 35 to 45% narrower than by G₀W₀ in our tests."], "structure": {"cell": {"a": 11.509, "c": 6.046}, "sites": [["N", "8d", 0.3064, 0.25, 0.125], ["H", "16e", 0.0166, 0.1401, 0.7343], ["H", "16e", 0.1126, 0.6449, 0.4059], ["Be", "4a", 0, 0, 0], ["O", "8d", 0.196, 0.25, 0.125], ["O", "16e", 0.0336, 0.6124, 0.3953], ["O", "16e", 0.1413, 0.1578, 0.5848]], "relaxed_in": "r²SCAN+rVV10", "starting_structure": "a measured one from the Crystallography Open Database"}, "values": {"filled_shells": {"N 2p": {"electrons_per_atom": 1.8, "centre_eV": -7.55, "lower_mark_eV": -8.4, "upper_mark_eV": -6.7}, "H 1s": {"electrons_per_atom": 0.4, "centre_eV": -7.44, "lower_mark_eV": -9.4, "upper_mark_eV": -4.8}, "O 2p": {"electrons_per_atom": 4.7, "centre_eV": -3.63, "lower_mark_eV": -8.1, "upper_mark_eV": -0.8}}, "shares_within_0.3_eV_of_the_valence_band_top_percent": {"O 2p": 99, "the rest": 1}, "shares_within_0.3_eV_of_the_conduction_band_bottom_percent": {"O 2p": 56, "N 2p": 38, "H 1s": 1, "the rest": 4}, "shares_of_the_highest_filled_state_percent": {"O 2p": 100}, "shares_of_the_lowest_empty_state_percent": {"O 2p": 53, "N 2p": 37, "H 1s": 4, "the rest": 7}}, "ground_state": {"method": "r²SCAN+rVV10", "program": "our DFT code", "energy_above_hull_meV_per_atom": 0, "magnetic_order": "none"}, "notes_on_the_results": {"notes": ["The remaining notes are on the crystal's structure and ground state.", "Its volume ends 5% smaller than in the measured structure from which it began. The calculation leaves out thermal and zero-point expansion."]}, "run_times": {"this_property": ["Our DFT code, r²SCAN+rVV10 single point with density of states (42 atoms, 5×5×5 k-mesh, 11×11×11 k-mesh for the density of states): 2.5 min on 16 vCPUs (Intel Xeon)."]}}